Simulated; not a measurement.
{"formula": "LaYRu", "space_group": "P-62m", "property": "electric field gradients and quadrupole couplings", "method": {"name": "r²SCAN", "program": "dft", "known_error": "In our tests on 74 crystals, 83 quadrupole couplings of various elements lay typically 10% from the measured ones, and within 25% four times in five, though small ones can be far off."}, "notes": ["The gradients are for atoms at rest. Vzz is the tensor's principal value of largest size. A coupling is the size of eQVzz/h, for the isotope's tabulated quadrupole moment Q (Stone, IAEA, INDC(NDS)-0833, 2021). A site's number counts its element's sites in the structure's order."], "caution": "Some of these results are doubtful; see the notes after them.", "values": {"sites": {"La": {"Vzz_1e21_V_per_m2": -5.83, "asymmetry": 0.93, "Vzz_axis": "at right angles to c", "isotope": "139La", "quadrupole_coupling_size_MHz": 29.0, "highest_NQR_line_MHz": 5.65}, "Y": {"Vzz_1e21_V_per_m2": -2.05, "asymmetry": 0.67}, "Ru1": {"Vzz_1e21_V_per_m2": 0.77, "asymmetry": 0.0, "isotope": "101Ru", "quadrupole_coupling_size_MHz": 8.52, "highest_NQR_line_MHz": 2.56}, "Ru2": {"Vzz_1e21_V_per_m2": null}}}, "structure": {"cell": {"a": 7.686, "c": 4.494}, "sites": [["La", "3f", 0.4146, 0, 0], ["Y", "3g", 0.7445, 0, 0.5], ["Ru", "1a", 0, 0, 0], ["Ru", "2d", "1/3", "2/3", 0.5]], "relaxed_in": "r²SCAN", "starting_structure": "a calculated one from the Alexandria database"}, "ground_state": {"method": "r²SCAN", "program": "dft", "energy_above_hull_meV_per_atom": 109, "magnetic_order": "none"}, "notes_on_the_results": {"notes": ["In 10²¹ V/m², Vzz comes out as −0.08 (asymmetry 0.00) at Ru2. That isn't given as a value, since it changes much with the k-points.", "At Y and Ru1, a coarser mesh of k-points may change the gradient by up to a quarter, or by 0.04 × 10²¹ V/m² where it is small.", "Where the asymmetry is near 1, Vzz's sign and axis say little."]}, "run_times": {"this_property": ["r²SCAN single point with electric field gradients (9 atoms, 2,178 k-points): 32 s on 16 vCPUs (Intel Xeon).", "r²SCAN single point with electric field gradients (9 atoms, 1,134 k-points): 59 s on 4 vCPUs (Intel Xeon).", "Together these used 12 vCPU-minutes."]}}